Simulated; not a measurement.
{"molecule": "Hf(NHMe)(OMe)3", "what": "How trimethoxo(methylamido)hafnium ionises, takes up an electron and breaks into ions, in the gas", "formula": "C4H13HfNO3", "ligands": {"NHMe": "methylamido", "OMe": "methoxo"}, "about": "Each species is calculated as one molecule in vacuum, in its lowest form found. Molecules are chosen to fill series, and some have never been made.", "series": ["The ions of M(NHMe)(OMe)3, in the gas", "The ions of Hf(OMe)3X, in the gas", "The ions of Hf(NHMe)X3, in the gas", "The ions of Hf(NHMe)₄₋ₙ(OMe)ₙ, in the gas", "Ions by the loss of NHMe from M(NHMe)(OMe)3, in the gas", "Ions by the loss of X from Hf(OMe)3X, in the gas", "Ions by the loss of NHMe from Hf(NHMe)X3, in the gas", "Ions by the loss of OMe from M(NHMe)(OMe)3, in the gas", "Ions by the loss of OMe from Hf(OMe)3X, in the gas", "Ions by the loss of X from Hf(NHMe)X3, in the gas"], "method": {"program": "PySCF 2.15.1, with density fitting. Our own code converges most of its orbitals, by direct minimisation, moves the atoms, and does some of its sums in a faster order.", "structures": "Relaxed in ωB97X-D3(BJ) and def2-TZVP (def2-SVP on C and H past 12 atoms), with core potentials beyond Kr, and with diffuse s and p functions for an anion. Differences of its forces gave the harmonic vibrations. Hirshfeld's charges and spins rest on spherical, spin-restricted Hartree–Fock atoms in their ground configurations, with fractional fillings.", "search": "A neutral's shapes, conformers and spins were searched with the learned potential OrbMol-v2, and then with DFT. Each ion was relaxed in its likely spins, first in def2-SVP, from the neutral's structure, from forms that the potential proposed and, with up to 8 atoms, from stretched and bent ones. It's the lowest form that any start reached, even if its bonds changed. Other isomers weren't searched for, and may lie lower.", "energies": "Differences of single points on those structures, with all electrons and scalar relativity (X2C), in x2c-TZVPPall with diffuse s, p and d functions (on H, x2c-TZVPall with a diffuse s). Each electronic state is the lowest found in ωB97X-D3(BJ), and the other methods start from it. Open shells are unrestricted, and so is a singlet where that was found to lower it. The main method is ωB97M-V, whose VV10 term is added after convergence, and B2GP-PLYP is a double hybrid. Each species has the spin that is lowest in ωB97M-V, unless all three other functionals put another lower. PBE0, and r²SCAN more so, tend to spread a hole or an extra electron too widely, which makes such ions too stable. An anion counts only if it holds its electron, in ωB97M-V and at its own structure, since the energy of one that doesn't depends on the basis.", "shared_terms": "Every method's value includes the same spin–orbit shift, from two-component X2C with Boettger's screening, in a split-valence basis, with 30% exact and 70% non-collinear Slater exchange, whose spin part is scaled where a transition metal's spin would otherwise change. In tests that scaling itself lowered a state by up to 0.14 eV (2% of an ionisation energy), and which states had it isn't recorded. The shift can also miss much of a degenerate level's lowering, which matters most in small radicals of heavy metals. Adiabatic values and thresholds are for 0 K, with the same unscaled zero-point energies. Vertical ones have none. An affinity is positive where the anion lies below the neutral.", "neutrals_whose_search_was_refined_in_PBE0-D3(BJ)_in_dft": ["Hf(NHMe)(OMe)3", "Hf(OMe)3", "NHMe", "OCH3"]}, "checks_against_measurements": ["On 24 measured vertical ionisation energies of transition metals' compounds (d⁰ and d¹⁰ halides and oxides, metallocenes and two carbonyls), ωB97M-V is off by a mean of 0.22 eV (2.3%), which passes the limit of 5% that was set beforehand, as do its trends. It had no case like this one, so this counts as unchecked.", "On 23 measured adiabatic ionisation energies of transition metals' compounds (small oxides, carbonyls, Cp compounds and three monofluorides), ωB97M-V is off by a mean of 0.22 eV (2.9%), which passes the limit of 5% that was set beforehand, as do its trends. It had no case like this one, so this counts as unchecked.", "On 36 measured adiabatic electron affinities of transition metals' compounds (mostly oxides and carbonyls, with only two halides), ωB97M-V is off by a mean of 0.20 eV (9.8%), which passes the limit of 12% that was set beforehand, as do its trends. It had no case like this one, so this counts as unchecked.", "On 14 measured vertical detachment energies (two thirds of them of metal halides' closed-shell anions), ωB97M-V is off by a mean of 0.13 eV (2.7%), but that is too few to judge. It gave no value for 1 more. Its mean signed error is -2.0%, and its largest is 0.22 eV. Its differences between related molecules are 17% off, and 5 of the 5 that are clearly not zero have the right sign. The other methods' mean errors are PBE0-D3(BJ) 11.1% on 14, r²SCAN-D4 15.0% on 14, B2GP-PLYP-D3(BJ) 5.4% on 14, CCSD(T) 1.2% on 14.", "On 16 measured thresholds of dissociative ionisation (of halomethanes, three hydrides and three carbonyls), ωB97M-V is off by a mean of 0.25 eV (2.1%), which passes the limit of 3% that was set beforehand, as do its trends. It had no case like this one, so this counts as unchecked.", "Vertical affinities and the other thresholds have no check of their own."], "check_of_the_search": "120 of these molecules, of up to 25 atoms, were drawn at random and calculated again from other starts, with twice the search. Of 63 main-group ones, 59 kept their ionisation energies and adiabatic affinity within 0.05 eV (about 0.5% of an ionisation energy), and in 1 a value changed by over 0.2 eV or only one search found the ion. Of 57 with a transition metal, 54 kept their ionisation energies and adiabatic affinity within 0.05 eV (about 0.5% of an ionisation energy), and in none a value changed by over 0.2 eV or only one search found the ion.", "check_in_a_second_code": "Psi4 1.11 repeated ωB97M-V's single points for 56 small molecules drawn at random, from its own first guess and with no search for the electronic state. Of 99 adiabatic ionisation energies and affinities, 88 agree within 0.02 eV (about 0.2% of an ionisation energy, or 1% of an affinity), and 9 differ by over 0.1 eV. In 8 of those Psi4's total energies are the higher, as they would be if it stopped in a higher state. The median difference is 0.3 meV. ", "ionisation": {"vertical_ionisation_energy": {"eV": {"ωB97M-V": 8.22, "PBE0-D3(BJ)": 7.98, "r²SCAN-D4": 7.74, "B2GP-PLYP-D3(BJ)": 8.17}, "agreement": "They agree on its sign, and span 0.48 eV (6% of ωB97M-V's).", "of_which_eV": {"spin–orbit": 0.0}}, "adiabatic_ionisation_energy": {"eV": {"ωB97M-V": 7.64, "PBE0-D3(BJ)": 7.5, "r²SCAN-D4": 7.38, "B2GP-PLYP-D3(BJ)": 7.58}, "agreement": "They agree on its sign, and span 0.26 eV (3% of ωB97M-V's).", "of_which_eV": {"zero-point": 0.01, "spin–orbit": 0.01}}, "the_ion's_relaxation_from_the_neutral's_structure_in_ωB97M-V_eV": -0.61, "the_orbital_that_is_emptied_in_ωB97M-V": {"percent_on": {"N 2p": 74, "H 1s": 10, "O 2p": 7, "Hf 5d": 5}, "rms_radius_Å": 1.6, "without_that_electron_it_is_a": "doublet"}}, "attachment": {"adiabatic_electron_affinity": {"eV": {"ωB97M-V": -0.66, "PBE0-D3(BJ)": -0.51, "r²SCAN-D4": -0.45, "B2GP-PLYP-D3(BJ)": -0.62}, "agreement": "They agree on its sign, and span 0.21 eV (32% of ωB97M-V's).", "of_which_eV": {"zero-point": 0.04, "spin–orbit": -0.04}}, "anion's_vertical_detachment_energy": {"eV": {"ωB97M-V": 0.37, "PBE0-D3(BJ)": 0.48, "r²SCAN-D4": 0.51, "B2GP-PLYP-D3(BJ)": 0.39}, "agreement": "They agree on its sign, and span 0.14 eV (38% of ωB97M-V's).", "of_which_eV": {"spin–orbit": 0.0}}, "the_extra_electron's_orbital_in_the_relaxed_anion_in_ωB97M-V": {"percent_on": {"Hf 6s": 30, "Hf 5d": 29, "beyond the free atoms' filled and partly filled shells": 28}, "rms_radius_Å": 2.7, "without_that_electron_it_is_a": "singlet"}, "notes": ["At the neutral's structure, Hf(NHMe)(OMe)3⁻ isn't bound in these calculations, so no vertical affinity is given.", "In ωB97M-V the anion lies above the neutral and a free electron, so it's at best metastable."]}, "breaking": {"a_threshold_is": "The least energy that an electron has to bring, for two parts at rest in their lowest forms. An ion can appear later than that, since no barrier or rate of breaking is calculated, and attachment happens only at the molecule's resonances, which aren't calculated either. A negative threshold means that the step gives out energy. To break a bond into neutrals or an ion pair, an electron usually has to excite the molecule first, which can take several eV more than the energy given. Only the breaks that are listed were calculated, and another, such as one within a ligand or the loss of H2 or HX, may need less.", "breaks": [{"parts": [{"species": "Hf(OMe)3", "name": "trimethoxohafnium", "spins": {"Hf(OMe)3": "doublet", "Hf(OMe)3⁺": "singlet", "Hf(OMe)3⁻": "singlet"}, "in_ωB97M-V_eV": {"adiabatic ionisation energy": 5.93, "adiabatic electron affinity": 0.34}}, {"species": "NHMe", "name": "methylaminyl radical", "spins": {"NHMe": "doublet", "NHMe⁺": "singlet", "NHMe⁻": "singlet"}, "in_ωB97M-V_eV": {"adiabatic ionisation energy, to NHMe⁺ (rearranged)": 5.94, "adiabatic electron affinity": 0.39}, "notes": ["NHMe⁺ has 1 stretched or broken C–H bond (2.00 Å) and 1 new N–H contact at a bonding distance (1.02 Å).", "In the search's def2-SVP, the lowest form with the neutral's bonds is a triplet 3.9 eV higher, which may not be a minimum."]}], "thresholds": [{"bond dissociation energy at 0 K": "Hf(NHMe)(OMe)3 → Hf(OMe)3 + NHMe", "eV": {"ωB97M-V": 4.18, "PBE0-D3(BJ)": 4.0, "r²SCAN-D4": 3.91, "B2GP-PLYP-D3(BJ)": 4.19}, "agreement": "They agree on its sign, and span 0.28 eV (7% of ωB97M-V's).", "of_which_eV": {"zero-point": -0.11, "spin–orbit": 0.06}}, {"dissociative ionisation": "e⁻ + Hf(NHMe)(OMe)3 → Hf(OMe)3⁺ + NHMe + 2 e⁻", "eV": {"ωB97M-V": 10.12, "PBE0-D3(BJ)": 9.97, "r²SCAN-D4": 9.91, "B2GP-PLYP-D3(BJ)": 10.09}, "agreement": "They agree on its sign, and span 0.21 eV (2% of ωB97M-V's).", "of_which_eV": {"zero-point": -0.06, "spin–orbit": 0.01}, "dissociation_energy_of_Hf(NHMe)(OMe)3⁺_into_these_in_ωB97M-V_eV": 2.48}, {"dissociative ionisation": "e⁻ + Hf(NHMe)(OMe)3 → Hf(OMe)3 + NHMe⁺ (rearranged) + 2 e⁻", "eV": {"ωB97M-V": 10.13, "PBE0-D3(BJ)": 10.1, "r²SCAN-D4": 10.11, "B2GP-PLYP-D3(BJ)": 10.15}, "agreement": "They agree on its sign, and span 0.05 eV (0% of ωB97M-V's).", "of_which_eV": {"zero-point": 0.04, "spin–orbit": 0.06}, "dissociation_energy_of_Hf(NHMe)(OMe)3⁺_into_these_in_ωB97M-V_eV": 2.49}, {"dissociative attachment": "e⁻ + Hf(NHMe)(OMe)3 → Hf(OMe)3⁻ + NHMe", "eV": {"ωB97M-V": 3.85, "PBE0-D3(BJ)": 3.72, "r²SCAN-D4": 3.69, "B2GP-PLYP-D3(BJ)": 3.82}, "agreement": "They agree on its sign, and span 0.16 eV (4% of ωB97M-V's).", "of_which_eV": {"zero-point": -0.18, "spin–orbit": 0.06}, "dissociation_energy_of_Hf(NHMe)(OMe)3⁻_into_these_in_ωB97M-V_eV": 3.19}, {"dissociative attachment": "e⁻ + Hf(NHMe)(OMe)3 → Hf(OMe)3 + NHMe⁻", "eV": {"ωB97M-V": 3.8, "PBE0-D3(BJ)": 3.73, "r²SCAN-D4": 3.66, "B2GP-PLYP-D3(BJ)": 3.83}, "agreement": "They agree on its sign, and span 0.17 eV (4% of ωB97M-V's).", "of_which_eV": {"zero-point": -0.16, "spin–orbit": 0.06}, "dissociation_energy_of_Hf(NHMe)(OMe)3⁻_into_these_in_ωB97M-V_eV": 3.14}, {"ion pair": "e⁻ + Hf(NHMe)(OMe)3 → Hf(OMe)3⁺ + NHMe⁻ + e⁻", "eV": {"ωB97M-V": 9.73, "PBE0-D3(BJ)": 9.7, "r²SCAN-D4": 9.65, "B2GP-PLYP-D3(BJ)": 9.73}, "agreement": "They agree on its sign, and span 0.08 eV (1% of ωB97M-V's).", "of_which_eV": {"zero-point": -0.11, "spin–orbit": 0.01}}]}, {"parts": [{"species": "Hf(NHMe)(OMe)2", "name": "dimethoxo(methylamido)hafnium", "spins": {"Hf(NHMe)(OMe)2": "doublet", "Hf(NHMe)(OMe)2⁺": "singlet", "Hf(NHMe)(OMe)2⁻": "singlet"}, "in_ωB97M-V_eV": {"adiabatic ionisation energy": 5.74, "adiabatic electron affinity": 0.25}}, {"species": "OCH3", "name": "methoxy radical", "spins": {"OCH3": "doublet", "OCH3⁺": "singlet", "OCH3⁻": "singlet"}, "in_ωB97M-V_eV": {"adiabatic ionisation energy, to OCH3⁺ (rearranged)": 7.17, "adiabatic electron affinity": 1.46}, "notes": ["OCH3⁺ has 1 stretched or broken C–H bond (1.89 Å) and 1 new O–H contact at a bonding distance (0.98 Å).", "In the search's def2-SVP, the lowest form with the neutral's bonds is a triplet 3.5 eV higher, which may not be a minimum."]}], "thresholds": [{"bond dissociation energy at 0 K": "Hf(NHMe)(OMe)3 → Hf(NHMe)(OMe)2 + OCH3", "eV": {"ωB97M-V": 5.1, "PBE0-D3(BJ)": 4.88, "r²SCAN-D4": 4.85, "B2GP-PLYP-D3(BJ)": 5.18}, "agreement": "They agree on its sign, and span 0.33 eV (6% of ωB97M-V's).", "of_which_eV": {"zero-point": -0.12, "spin–orbit": 0.06}}, {"dissociative ionisation": "e⁻ + Hf(NHMe)(OMe)3 → Hf(NHMe)(OMe)2⁺ + OCH3 + 2 e⁻", "eV": {"ωB97M-V": 10.84, "PBE0-D3(BJ)": 10.65, "r²SCAN-D4": 10.65, "B2GP-PLYP-D3(BJ)": 10.88}, "agreement": "They agree on its sign, and span 0.23 eV (2% of ωB97M-V's).", "of_which_eV": {"zero-point": -0.06, "spin–orbit": 0.02}, "dissociation_energy_of_Hf(NHMe)(OMe)3⁺_into_these_in_ωB97M-V_eV": 3.21}, {"dissociative ionisation": "e⁻ + Hf(NHMe)(OMe)3 → Hf(NHMe)(OMe)2 + OCH3⁺ (rearranged) + 2 e⁻", "eV": {"ωB97M-V": 12.28, "PBE0-D3(BJ)": 12.25, "r²SCAN-D4": 12.29, "B2GP-PLYP-D3(BJ)": 12.36}, "agreement": "They agree on its sign, and span 0.11 eV (1% of ωB97M-V's).", "of_which_eV": {"zero-point": -0.01, "spin–orbit": 0.06}, "dissociation_energy_of_Hf(NHMe)(OMe)3⁺_into_these_in_ωB97M-V_eV": 4.64}, {"dissociative attachment": "e⁻ + Hf(NHMe)(OMe)3 → Hf(NHMe)(OMe)2⁻ + OCH3", "eV": {"ωB97M-V": 4.85, "PBE0-D3(BJ)": 4.69, "r²SCAN-D4": 4.73, "B2GP-PLYP-D3(BJ)": 4.89}, "agreement": "They agree on its sign, and span 0.20 eV (4% of ωB97M-V's).", "of_which_eV": {"zero-point": -0.17, "spin–orbit": 0.07}, "dissociation_energy_of_Hf(NHMe)(OMe)3⁻_into_these_in_ωB97M-V_eV": 4.2}, {"dissociative attachment": "e⁻ + Hf(NHMe)(OMe)3 → Hf(NHMe)(OMe)2 + OCH3⁻", "eV": {"ωB97M-V": 3.64, "PBE0-D3(BJ)": 3.51, "r²SCAN-D4": 3.47, "B2GP-PLYP-D3(BJ)": 3.68}, "agreement": "They agree on its sign, and span 0.21 eV (6% of ωB97M-V's).", "of_which_eV": {"zero-point": -0.15, "spin–orbit": 0.06}, "dissociation_energy_of_Hf(NHMe)(OMe)3⁻_into_these_in_ωB97M-V_eV": 2.99}, {"ion pair": "e⁻ + Hf(NHMe)(OMe)3 → Hf(NHMe)(OMe)2⁺ + OCH3⁻ + e⁻", "eV": {"ωB97M-V": 9.38, "PBE0-D3(BJ)": 9.28, "r²SCAN-D4": 9.26, "B2GP-PLYP-D3(BJ)": 9.38}, "agreement": "They agree on its sign, and span 0.12 eV (1% of ωB97M-V's).", "of_which_eV": {"zero-point": -0.09, "spin–orbit": 0.02}}]}], "notes": ["In ωB97M-V the lowest dissociative ionisation here is e⁻ + Hf(NHMe)(OMe)3 → Hf(OMe)3⁺ + NHMe + 2 e⁻, at 10.12 eV. It's the lowest in the other methods too.", "In ωB97M-V the lowest dissociative attachment here is e⁻ + Hf(NHMe)(OMe)3 → Hf(NHMe)(OMe)2 + OCH3⁻, at 3.64 eV. It's the lowest in the other methods too."]}, "structures": [{"species": "Hf(NHMe)(OMe)3", "spin": "singlet", "in_ωB97X-D3(BJ)": {"parts": [{"part": "Hf", "count": 1, "Hirshfeld_charge_e": 0.84}, {"part": "NHMe", "count": 1, "distances_Å": {"Hf–N": 2.047}, "Hirshfeld_charge_e": -0.18}, {"part": "OMe", "count": 3, "distances_Å": {"Hf–O": 1.931}, "Hirshfeld_charge_e": -0.21}], "angles_degrees": {"N–Hf–O": [106, 108, 109], "O–Hf–O": [108, 112, 113]}, "zero_point_energy_eV": 4.832, "atoms_Å": "Hf 0.000 0.000 0.000; C -2.137 1.210 1.861; N -0.730 1.197 1.492; H -2.312 0.894 2.906; H -2.700 0.507 1.221; H -2.607 2.202 1.725; H -0.182 1.834 2.053; C 3.201 0.649 -0.549; O 1.856 0.484 -0.218; H 3.664 1.422 0.089; H 3.761 -0.293 -0.409; H 3.313 0.963 -1.602; C -1.820 0.544 -2.733; O -1.059 0.308 -1.591; H -1.188 0.923 -3.556; H -2.311 -0.384 -3.078; H -2.606 1.294 -2.534; C -0.414 -3.129 1.039; O -0.205 -1.855 0.517; H -1.133 -3.695 0.419; H 0.531 -3.701 1.071; H -0.816 -3.076 2.067"}}, {"species": "Hf(NHMe)(OMe)3⁺", "spin": "doublet", "⟨S²⟩_in_ωB97M-V": 0.75, "starts_relaxed": {"by the learned potential": 36, "by DFT": 3}, "in_ωB97X-D3(BJ)": {"parts": [{"part": "Hf", "count": 1, "Hirshfeld_charge_e": 0.95, "Hirshfeld_spin": 0.02}, {"part": "NHMe", "count": 1, "distances_Å": {"Hf–N": 2.267}, "Hirshfeld_charge_e": 0.42, "Hirshfeld_spin": 0.94}, {"part": "OMe", "count": 3, "distances_Å": {"Hf–O": 1.897}, "Hirshfeld_charge_e": -0.12, "Hirshfeld_spin": 0.0}], "angles_degrees": {"N–Hf–O": [102, 104], "O–Hf–O": [114, 116]}, "zero_point_energy_eV": 4.843, "atoms_Å": "Hf 0.000 0.000 0.000; C -2.167 1.269 2.126; N -0.830 1.345 1.625; H -2.143 1.078 3.218; H -2.744 0.483 1.621; H -2.668 2.250 2.005; H -0.291 2.080 2.089; C 3.189 0.744 -0.424; O 1.818 0.517 -0.155; H 3.561 1.556 0.219; H 3.768 -0.170 -0.220; H 3.322 1.032 -1.478; C -1.807 0.624 -2.693; O -1.112 0.437 -1.475; H -1.102 0.907 -3.489; H -2.324 -0.306 -2.978; H -2.551 1.426 -2.573; C -0.425 -3.082 1.106; O -0.310 -1.722 0.736; H -1.079 -3.612 0.397; H 0.568 -3.557 1.109; H -0.858 -3.154 2.116"}}, {"species": "Hf(NHMe)(OMe)3⁻", "spin": "doublet", "⟨S²⟩_in_ωB97M-V": 0.75, "starts_relaxed": {"by the learned potential": 36, "by DFT": 3}, "in_ωB97X-D3(BJ)": {"parts": [{"part": "Hf", "count": 1, "Hirshfeld_charge_e": 0.43, "Hirshfeld_spin": 0.73}, {"part": "NHMe", "count": 1, "distances_Å": {"Hf–N": 2.084}, "Hirshfeld_charge_e": -0.31, "Hirshfeld_spin": 0.03}, {"part": "OMe", "count": 1, "distances_Å": {"Hf–O": 1.992}, "Hirshfeld_charge_e": -0.4, "Hirshfeld_spin": 0.11}, {"part": "OMe", "count": 1, "distances_Å": {"Hf–O": 2.002}, "Hirshfeld_charge_e": -0.35, "Hirshfeld_spin": 0.03}, {"part": "OMe", "count": 1, "distances_Å": {"Hf–O": 1.982}, "Hirshfeld_charge_e": -0.38, "Hirshfeld_spin": 0.1}], "angles_degrees": {"N–Hf–O": [91, 94, 117], "O–Hf–O": [95, 98, 163]}, "zero_point_energy_eV": 4.79, "atoms_Å": "Hf 0.000 0.000 0.000; C -1.752 0.778 2.585; N -0.718 1.094 1.622; H -1.409 0.865 3.637; H -2.076 -0.265 2.440; H -2.658 1.414 2.487; H -0.374 2.039 1.734; C 2.568 2.026 -0.463; O 1.327 1.423 -0.425; H 2.712 2.720 0.393; H 3.387 1.280 -0.422; H 2.703 2.619 -1.392; C -1.039 1.200 -2.683; O -0.995 0.191 -1.727; H -0.145 1.854 -2.641; H -1.098 0.774 -3.706; H -1.931 1.848 -2.549; C -0.944 -2.965 1.132; O -0.828 -1.697 0.602; H -1.613 -3.601 0.515; H 0.038 -3.476 1.195; H -1.370 -2.940 2.158"}}], "run_times": ["ωB97X-D3(BJ) relaxations of a neutral species, with its vibrations, and its single points in four functionals and with spin–orbit coupling, and its ions at that structure, its Hartree–Fock orbitals and its dipole in small fields, in PySCF (22 atoms): 893 s on 16 vCPUs (AMD EPYC).", "search over the ions' shapes, conformers and spins, with the learned potential OrbMol-v2, 5 runs (5 to 22 atoms): 34 to 152 s each on 4 vCPUs (AMD EPYC).", "ωB97X-D3(BJ) relaxations of a cation, with its vibrations, and its single points in four functionals and with spin–orbit coupling, in PySCF (22 atoms): 1,503 s on 16 vCPUs (AMD EPYC).", "ωB97X-D3(BJ) relaxations of an anion, with its vibrations, and its single points in four functionals and with spin–orbit coupling, in PySCF (22 atoms): 1,555 s on 16 vCPUs (AMD EPYC).", "ωB97X-D3(BJ) relaxations of a neutral species, with its vibrations, and its single points in four functionals and with spin–orbit coupling, and its ions at that structure, its Hartree–Fock orbitals and its dipole in small fields, in PySCF, 2 runs (16 to 17 atoms): 1,000 to 1,121 s each on 8 vCPUs (AMD EPYC).", "ωB97X-D3(BJ) relaxations of a cation, with its vibrations, and its single points in four functionals and with spin–orbit coupling, in PySCF, 2 runs (16 to 17 atoms): 555 to 602 s each on 8 vCPUs (AMD EPYC).", "ωB97X-D3(BJ) relaxations of an anion, with its vibrations, and its single points in four functionals and with spin–orbit coupling, in PySCF, 2 runs (16 to 17 atoms): 1,154 to 1,238 s each on 8 vCPUs (AMD EPYC).", "ωB97X-D3(BJ) relaxations of a neutral species, with its vibrations, and its single points in four functionals and with spin–orbit coupling, and its ions at that structure, its Hartree–Fock orbitals and its dipole in small fields, in PySCF, 2 runs (5 to 6 atoms): 64 to 126 s each on 4 vCPUs (AMD EPYC).", "ωB97X-D3(BJ) relaxations of a cation, with its vibrations, and its single points in four functionals and with spin–orbit coupling, in PySCF, 2 runs (5 to 6 atoms): 71 to 101 s each on 4 vCPUs (AMD EPYC).", "ωB97X-D3(BJ) relaxations of an anion, with its vibrations, and its single points in four functionals and with spin–orbit coupling, in PySCF, 2 runs (5 to 6 atoms): 70 to 78 s each on 4 vCPUs (AMD EPYC).", "search over shapes, conformers and spins, with the learned potential OrbMol-v2 (17 atoms): 41 s on 4 vCPUs (AMD EPYC)."]}